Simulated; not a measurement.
{"formula": "NiSi(BO3)2", "space_group": "R-3", "property": "lattice thermal conductivity", "of": {"temperature_K": 600}, "method": {"name": "the phonons' Boltzmann equation with three-phonon, four-phonon and isotope scattering but none by spins, and wave-like tunnelling between branches, on forces from r²SCAN+U", "program": "The DFT code, phono3py 4.13 and FourPhonon 1.3, with our own scripts for the force constants", "known_error": "In our test of r²SCAN near 300 K on 44 crystals that are bonded in three dimensions, it lay typically 13% above single crystals' measured values and 50% above polycrystals', and one in ten was off by a factor of 2. None of those was a metal or a magnet, or held hydrogen."}, "notes": ["The conductivity is a mean over directions, for the perfect lattice as it is at 0 K, whether or not that survives to this temperature.", "The force constants were fitted to the forces in 142 randomly displaced supercells, with Born charges found by perturbation theory with PBEsol+U, on the crystal as relaxed in that, with a U of 6.2 eV on Ni.", "The forces are those of the ferromagnetic state that was calculated, at 0 K. Heat that the spins carry is left out, and so is their scattering of phonons. That scattering would lower the lattice's part, above all where the spins are disordered. In our test at 300 K, MnF₂, MnO and MnTe, and NiO and Fe₂O₃ with a U, came out at 0.7 to 1.4 times their measured conductivities, but Cr₂O₃ at 3.4 times.", "The strongest bonds set the cubic forces' share, which says little of a loosely held atom.", "The carriers' medians are weighted by the heat that each mode carries, and that of the free path needn't be the product of the other two. These medians follow whichever modes still carry the heat, so more scattering can raise them.", "Branches are counted from the lowest at each wavevector.", "The phonons' mesh has 1,089 wavevectors, and a listed mode's share of the heat is that of all its equivalent wavevectors together. The modes nearest Γ also stand for the longer waves that the mesh misses, so their shares, and those of the lowest frequencies, depend on the mesh.", "Tunnelling between branches is in the conductivity, and is left out of the shares of the heat and of the medians.", "The crystal is taken as perfectly ordered, and any mixing of its elements on one kind of site, as in a solid solution, would usually lower the conductivity, and greatly if their masses differ widely.", "The heat capacity and the diffusivity too are the vibrations' alone.", "Wavevectors q are in the reciprocal axes of the conventional cell.", "The remaining notes are on the crystal's structure and ground state.", "In our tests on oxides of divalent Mn or Ni, the gap in r²SCAN with a U was mostly too narrow, by up to 1.8 eV.", "r²SCAN+U can choose the wrong magnetic order, or give one to a crystal that really has none."], "caution": "The crystal's structure or ground state is in some doubt; see the notes after the results.", "values": {"conductivity_W_per_m_K": 11, "conductivity_by_axis_W_per_m_K": {"a": 12, "b": 12, "c": 8.6}, "isotopically_pure_conductivity_W_per_m_K": 11, "conductivity_in_100_nm_grains_W_per_m_K": 8.3, "conductivity_by_axis_within_one_100_nm_grain_W_per_m_K": {"a": 9.5, "b": 9.5, "c": 6.0}, "frequency_below_which_heat_is_carried_in_100_nm_grains_cm-1": {"50%": 156, "90%": 442}, "percent_of_heat_by_the_lowest_three_branches_in_100_nm_grains": 65, "lattice_thermal_diffusivity_mm2_per_s": 2.6, "isochoric_heat_capacity_MJ_per_m3_K": 4.2, "heat_carriers": {"median_free_path_nm": 20, "median_speed_km_per_s": 5.1, "median_lifetime_ps": 3.4, "percent_of_heat_capacity_that_carries_half_the_heat": 1.0}, "frequency_below_which_heat_is_carried_cm-1": {"50%": 133, "90%": 389}, "percent_of_heat_by_frequency_cm-1": {"0 to 100": 36, "100 to 200": 36, "200 to 300": 10, "300 to 400": 8, "400 to 500": 3, "500 to 600": 2, "over 600": 4}, "percent_of_heat_by_branch": {"1": 25, "2": 27, "3": 21, "4": 4, "5": 3, "6": 4, "7 to 30": 16}, "modes_that_carry_the_most_heat": [{"branch": 3, "at": "q = (1/11, 0, 0)", "equivalent_wavevectors": 6, "frequency_cm-1": 85, "speed_km_per_s": 11, "lifetime_ps": 9.6, "percent_of_heat": 5.1}, {"branch": 2, "at": "q = (1/11, 0, 0)", "equivalent_wavevectors": 6, "frequency_cm-1": 51, "speed_km_per_s": 6.6, "lifetime_ps": 20, "percent_of_heat": 4.1}, {"branch": 3, "at": "q = (0, 0, 1/3)", "equivalent_wavevectors": 2, "frequency_cm-1": 65, "speed_km_per_s": 8.0, "lifetime_ps": 33, "percent_of_heat": 3.8}, {"branch": 2, "at": "q = (1/11, 0, 1/3)", "equivalent_wavevectors": 6, "frequency_cm-1": 62, "speed_km_per_s": 5.6, "lifetime_ps": 22, "percent_of_heat": 2.9}, {"branch": 1, "at": "q = (0, 1/11, 1/3)", "equivalent_wavevectors": 6, "frequency_cm-1": 64, "speed_km_per_s": 5.6, "lifetime_ps": 19, "percent_of_heat": 2.5}, {"branch": 3, "at": "q = (0, 1/11, 1/3)", "equivalent_wavevectors": 6, "frequency_cm-1": 96, "speed_km_per_s": 8.8, "lifetime_ps": 5.9, "percent_of_heat": 2.0}, {"branch": 3, "at": "q = (1/11, 0, 1/3)", "equivalent_wavevectors": 6, "frequency_cm-1": 102, "speed_km_per_s": 9.5, "lifetime_ps": 4.7, "percent_of_heat": 1.8}, {"branch": 1, "at": "q = (1/11, 0, 1/3)", "equivalent_wavevectors": 6, "frequency_cm-1": 57, "speed_km_per_s": 5.6, "lifetime_ps": 13, "percent_of_heat": 1.8}], "heat_capacity_weighted_anharmonic_linewidth_percent_of_frequency": 1.8, "cubic_forces_at_classical_thermal_displacements_percent_of_harmonic": 15, "four_phonon_percent_of_heat_carrying_phonons_scattering": 7, "tunnelling_percent_of_conductivity": 6}, "structure": {"cell": {"a": 4.482, "c": 13.926}, "sites": [["Ni", "3a", 0, 0, 0], ["Si", "3b", 0, 0, 0.5], ["B", "6c", 0, 0, 0.2403], ["O", "18f", 0.0107, 0.3787, 0.9086]], "relaxed_in": "r²SCAN+U (U = 2.4 eV on Ni)", "starting_structure": "a calculated one from the Alexandria database"}, "ground_state": {"method": "r²SCAN+U", "program": "dft", "energy_above_hull_meV_per_atom": 47, "magnetic_order": "ferromagnetic", "kind_of_order_is_decided_in_this_method": false}, "notes_on_the_results": {"notes": ["The conductivity would be 7% higher without four-phonon scattering, and unchanged in the relaxation-time approximation.", "Our own correction for the longest sound waves, which phono3py's mesh samples poorly, gives 11% of the conductivity.", "The grains' walls are taken to scatter every phonon. The conductivity in grains includes 0.62 W/(m K) of tunnelling, which was calculated again with the walls' scattering added to the modes' widths. The values by axis within one grain include tunnelling.", "Tunnelling isn't calculated again for the mean values without four-phonon scattering and with one isotope of each element, but is held at 0.62 W/(m K).", "By the fitted force constants, the lowest optical mode at Γ is 242 cm⁻¹, moving the atoms mostly along c, with 68% of its kinetic energy on Ni and 28% on O; and the lowest mode of the waves that double the cell, at q = (0, 0, 3/2), is 139 cm⁻¹, moving the atoms mostly perpendicular to c, with 64% of its kinetic energy on O, 22% on Si and 14% on B. A mode can be low because its atoms are heavy, so these shares needn't show which atom is held most loosely.", "A separate calculation of its harmonic spectrum, by frozen waves, found no imaginary mode at its own wavevectors.", "The remaining notes are on the crystal's structure and ground state.", "The magnetic order is undecided, since the lowest states are too close to rank with confidence.", "The gap depends on the order: in r²SCAN+U and on the same k-points, another state, with opposed spins and no net moment, has a gap that is 0.08 eV wider."]}, "run_times": {"this_property": ["Drawing of randomly displaced supercells: 1 s on 4 vCPUs (Intel Xeon).", "r²SCAN+U single point, 80 runs (spin-polarised): from 5 s (40 atoms, 12 k-points) to 15 s (50 atoms, 9 k-points) on 16 vCPUs (AMD EPYC), summing to 15 min.", "r²SCAN+U single point, 66 runs (spin-polarised): from 10 s (30 atoms, 12 k-points) to 26 s (50 atoms, 6 k-points) on 4 vCPUs (AMD EPYC), summing to 19 min.", "PBEsol+U single point, 2 runs (10 atoms, spin-polarised): 9 s (100 k-points) and 14 s (675 k-points) on 4 vCPUs (AMD EPYC).", "PBEsol+U relaxation (10 atoms, 100 k-points, spin-polarised, 4 steps): 6 s on 4 vCPUs (AMD EPYC).", "PBEsol+U single point with band energies, 2 runs (10 atoms, 675 k-points, spin-polarised): 9 s (bands at 80 k-points) and 10 s (bands at 142 k-points) on 16 vCPUs (AMD EPYC).", "PBEsol+U single point with band energies (10 atoms, 675 k-points, bands at 38 k-points, spin-polarised): 10 s on 4 vCPUs (AMD EPYC).", "PBEsol+U DFPT permittivity and Born charges with their ground state (10 atoms, 100 k-points, further k-points of its own for the field's response, spin-polarised): 13 s on 16 vCPUs (AMD EPYC).", "phono3py and FourPhonon, phonon Boltzmann transport with three-phonon scattering and randomly sampled four-phonon processes, after a fit of force constants to given forces (10 atoms, 1,089 three-phonon q-points): 4.3 min on 16 vCPUs (AMD EPYC).", "Together these used 6.5 vCPU-hours."]}}